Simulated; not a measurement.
{"formula": "YV6Sn6", "space_group": "P6/mmm", "property": "vacancy", "of": {"defect": "V vacancy", "charge": 0}, "method": {"name": "r²SCAN supercell, relaxed in a fixed cell", "program": "dft", "known_error": "In 25 pure metals the vacancy's energy was 0.3 eV from the measured one on average and up to 1.1 eV off; no alloy or metallic compound was checked, and of magnetic compounds only two oxides, whose O vacancies were 0.3 and 0.9 eV too high."}, "notes": ["The values leave out spin–orbit coupling.", "The remaining notes are on the crystal's structure and ground state.", "r²SCAN puts grey tin, the reference for Sn, about 0.1 eV per atom too far below white tin, the metal (against the real difference in Mehl et al., arXiv:2010.07168). So a metal's formation energy can be about 0.1 eV too high for each Sn atom, as our fit to measured intermetallics also finds, with a wide scatter. That changes its energy above the hull only where elemental Sn is a competing phase."], "structure": {"cell": {"a": 5.477, "c": 9.219}, "sites": [["Y", "1a", 0, 0, 0], ["V", "6i", 0.5, 0, 0.2486], ["Sn", "2c", "1/3", "2/3", 0], ["Sn", "2d", "1/3", "2/3", 0.5], ["Sn", "2e", 0, 0, 0.3296]], "relaxed_in": "r²SCAN", "starting_structure": "a calculated one from the Materials Project"}, "values": {"formation_energy_with_its_atom_put_in_its_element_eV": null, "element_as": null, "change_of_net_moment_muB": null}, "ground_state": {"method": "r²SCAN", "program": "dft", "energy_above_hull_meV_per_atom": 8, "magnetic_order": "none"}, "notes_on_the_results": {"notes": ["Its energy isn't settled. It changes the moments of atoms over 5.3 Å away by up to 1.7 μB, so either its own holes or electrons have settled far from it, or the whole supercell has turned magnetic. In a supercell of 52 atoms that repeats every 10.7 Å, the calculation gave 0.61 eV for the vacancy, against bcc V (space group Im-3m). The cell's net moment changed by 0.29 μB. A lone vacancy's energy in this crystal may be very different, so nothing here counts as a value. A learned potential (PET-OMat) gave DFT its first guess."]}, "run_times": {"this_property": ["The learned potential PET-OMat, relaxations of a supercell with a vacancy (51 atoms, 1 defect position): 28 s on 16 vCPUs (Intel Xeon).", "r²SCAN relaxation in a fixed cell, 4 runs (16 k-points): from 36 s (51 atoms, 5 steps) to 2.9 min (51 atoms, spin-polarised, 5 steps) on 16 vCPUs (AMD EPYC), summing to 5.3 min.", "r²SCAN single point, 4 runs (51 atoms, spin-polarised): from 83 s (16 k-points) to 9.8 min (189 k-points) on 16 vCPUs (AMD EPYC), summing to 15 min.", "r²SCAN single point, 2 runs (13 atoms): 10 s (64 k-points) and 49 s (756 k-points) on 4 vCPUs (AMD EPYC).", "Together these used 5.6 vCPU-hours.", "Its runs, timed or not, include those on the perfect crystal, but not any shared ones behind its element's energy."]}}